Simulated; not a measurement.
{"formula": "TaICl3", "space_group": "Immm", "property": "spin–orbit splittings at the band edges", "method": {"name": "r²SCAN with spin–orbit coupling", "program": "dft", "known_error": "In our tests on 11 semiconductors with no atom heavier than tellurium, r²SCAN's split-off energies were typically 5% under the measured ones (in Carrier and Wei, arXiv:cond-mat/0403409), while its gaps are usually too narrow, and its spin splittings have had only one test against measurement (Sakano et al., arXiv:1205.3005)."}, "notes": ["The bands, and so the gap, were made self-consistent with spin–orbit coupling, with no atom moved.", "The crystal has an inversion, which with time reversal keeps every level twofold, so no band's spins are split.", "Coordinates of k are in the reciprocal axes of the conventional cell.", "The remaining notes are on the crystal's structure and ground state.", "The gap of a halide in r²SCAN+rVV10 is typically 25 to 35% too narrow, by our tests."], "structure": {"cell": {"a": 7.156, "b": 8.07, "c": 9.682}, "sites": [["Ta", "4e", 0.2943, 0, 0], ["I", "4i", 0, 0, 0.2035], ["Cl", "4j", 0.5, 0, 0.2], ["Cl", "8n", 0.2624, 0.2843, 0]], "relaxed_in": "r²SCAN+rVV10", "starting_structure": "a calculated one, made by putting other elements into a structure from the Materials Project or the Crystallography Open Database and relaxing it with the learned potential PET-OMat"}, "values": {"r²SCAN_gap_without_the_coupling_eV": 1.46, "r²SCAN_gap_with_the_coupling_eV": 1.39, "valence_top_at": "Γ", "conduction_bottom_at": "near k = (0, 0.21, 0)", "valence_spin_splitting_meV": 0, "valence_spin_splitting_coefficient_α_eV_Å": 0, "conduction_spin_splitting_meV": 0, "conduction_spin_splitting_coefficient_α_eV_Å": 0}, "ground_state": {"method": "r²SCAN+rVV10", "program": "dft", "energy_above_hull_meV_per_atom": 17, "magnetic_order": "none"}, "notes_on_the_results": {"notes": ["Without the coupling, neither edge is a threefold level that lies clear of the other bands, so no split-off energy is given."]}, "run_times": {"this_property": ["r²SCAN single point, 2 runs (10 atoms): 6 s (45 k-points) and 9 s (144 k-points) on 4 vCPUs (AMD EPYC).", "r²SCAN single point with band energies, 2 runs (10 atoms, 45 k-points): 10 s (bands at 28 k-points) and 11 s (bands at 55 k-points) on 4 vCPUs (AMD EPYC).", "r²SCAN+SOC single point with band energies (10 atoms, 45 k-points, with a search for the band edges over many further k-points): 19 s on 16 vCPUs (Intel Xeon).", "Together these used 7.5 vCPU-minutes."]}}